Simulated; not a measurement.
{"formula": "ScMn2", "space_group": "P6_3/mmc", "property": "relaxed structure and ground state", "method": {"name": "LDA", "program": "dft", "in_general": "The crystal is relaxed with density functional theory in a plane-wave PAW code, using LDA, the local density approximation, with spin. DFT starts from a learned potential's guess (PET-MAD or PET-OMat) where that lies near the starting structure, and from the starting structure too where the guess goes far. A few collinear magnetic orders are tried wherever a moment survives, and the relaxation keeps the starting symmetry unless such an order lowers it. All this is at 0 K, for perfectly ordered crystals, without zero-point energy, spin–orbit coupling, a Hubbard U or long-range dispersion forces.", "caveats": ["Its PAW files were made for PBE, and in tests two programs' LDA formation energies typically differed by 0.01 eV per atom, and by 0.02 in oxides."]}, "values": {"volume_Å3_per_atom": 12.92, "density_g_per_cm3": 6.63, "formation_energy_eV_per_atom": -0.145, "band_gap_eV": 0.0, "magnetic_order": "none"}, "structure": {"cell": {"a": 4.774, "c": 7.853}, "sites": [["Sc", "4f", "1/3", "2/3", 0.0628], ["Mn", "2a", 0, 0, 0], ["Mn", "6h", 0.8291, 0.6582, 0.25]], "relaxed_in": "LDA", "starting_structure": "a calculated one from the Materials Project", "before_relaxation": {"space_group": "P6_3/mmc", "cell": {"a": 5.342, "c": 8.235}, "sites": [["Sc", "4f", "1/3", "2/3", 0.0659], ["Mn", "2a", 0, 0, 0], ["Mn", "6h", 0.829, 0.658, 0.25]]}}, "notes_on_the_results": {"notes": ["Relaxed ScMn₂: space group P6_3/mmc, 12 atoms in the primitive cell, 12.92 Å³ per atom, 6.63 g/cm³", "Neighbours: Sc has 12 Mn at 2.80 Å and 4 Sc (3 at 2.93 and 1 at 2.94 Å). Mn1 has 6 Mn at 2.42 Å and 6 Sc at 2.80 Å [icosahedron]. Mn2 has 6 Mn (2 at 2.33, 2 at 2.42 and 2 at 2.45 Å) and 6 Sc at 2.80 Å [icosahedron].", "DFT ends in this structure both from the starting structure and from a learned potential's guess.", "Formation energy: −0.145 eV per atom, from hcp Sc (space group P6_3/mmc) and α-Mn (space group I-43m).", "Magnetism: no moments. No lower state came from starting with parallel or opposed spins.", "Band gap (LDA): none, so it is a metal. The density of states at the Fermi level, averaged over about 0.1 eV, is 1.22 per eV per atom."]}, "run_times": {"this_calculation": ["LDA single point, 15 runs (12 atoms): from 5 s (320 k-points, light settings) to 20 s (320 k-points, spin-polarised, light settings) on 4 vCPUs, summing to 2.7 min.", "LDA single point, 7 runs (spin-polarised, light settings): from 13 s (12 atoms, 320 k-points) to 85 s (24 atoms, 160 k-points) on 16 vCPUs (AMD EPYC), summing to 4.2 min.", "LDA relaxation, 4 runs (12 atoms): from 11 s (144 k-points, 2 steps) to 23 s (100 k-points, spin-polarised, 8 steps) on 4 vCPUs, summing to 61 s.", "LDA relaxation, 5 runs: from 10 s (24 atoms, 128 k-points, 4 steps) to 22 s (24 atoms, 90 k-points, spin-polarised, 8 steps) on 16 vCPUs (AMD EPYC), summing to 75 s.", "LDA single point, 3 runs (12 atoms, spin-polarised): from 12 s (75 k-points) to 36 s (245 k-points, light settings) on 4 vCPUs (AMD EPYC), summing to 83 s.", "LDA single point, 2 runs (spin-polarised, light settings): 60 s (12 atoms, 245 k-points) and 3.0 min (24 atoms, 120 k-points) on 16 vCPUs (AMD EPYC).", "LDA single point with band energies (12 atoms, 320 k-points, bands at 138 k-points): 11 s on 4 vCPUs (AMD EPYC).", "Together these used 2.9 vCPU-hours."]}}